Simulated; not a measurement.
{"formula": "FeNi3Cu4", "space_group": "C2/m", "property": "relaxed structure and formation energy", "method": {"name": "r²SCAN", "program": "dft", "known_error": "On magnetic metals in our tests, it missed measured formation enthalpies by 0.08 eV per atom and volumes by 2% on average. Its competing phases and elements may have used any of our builds. Put on one zero, their energies agreed within 0.13 meV per atom in nine of ten, but about one magnetic run in fifty ended in another state."}, "notes": ["A learned potential took the relaxation's first steps, and DFT finished it. No distortion of lower symmetry was looked for, except any that an order of spins or orbitals brings, so the crystal may be unstable against one.", "The hull is built from a list of measured and predicted phases of these elements, in the same method. Most of those were relaxed by a learned potential and then loosely by DFT, which in a few left the potential's cell as it was.", "In our tests the cohesive energies of 22 transition metals missed by 0.4 eV per atom on average, and a compound carries its elements' errors in proportion.", "The states at the Fermi level are averaged over about 0.1 eV.", "A label such as Ni1 counts that element's sites, in the structure's order.", "The formation energy is relative to ferromagnetic bcc Fe, ferromagnetic fcc Ni and fcc Cu.", "Our list of phases has no other structure of this formula, so none was compared.", "r²SCAN puts the magnetic metals Cr, Fe and Co too low in energy beside many of their compounds, so one that has been made can seem unstable, most of all where that element is among its competing phases. In our tests, the formation energies of CoSb, Co₂P, Zr₂Co, HfCo₂, FeGe, FeSi and Cr₃Si lay about 0.1 to 0.2 eV per atom above measured ones, but those of Pt's alloys with Cr or Fe (CrPt₃, FePt, FePt₃ and Fe₃Pt) lay about as far below.", "r²SCAN can give a metal moments that are too large, or that the real one lacks, and can choose the wrong order."], "caution": "Some of these results are doubtful; see the notes after them.", "values": {"formation_energy_eV_per_atom": 0.026, "energy_above_hull_meV_per_atom": 91, "cohesive_energy_eV_per_atom": 4.25, "band_gap_eV": 0.0, "states_at_fermi_level_per_eV_per_atom": 0.56, "unenhanced_sommerfeld_coefficient_mJ_per_K2_per_mol_of_atoms": 1.33, "density_g_per_cm3": 9.06, "volume_Å3_per_atom": 11.14, "magnetic_order": "antiferromagnetic", "kind_of_order_is_decided_in_this_method": false, "net_moment_μB_per_formula_unit": 0.0, "dimensions_of_bonding": 3, "is_polar": false, "nearest_neighbours_Å": {"Fe–Ni": 2.42, "Cu–Cu": 2.48, "Ni–Ni": 2.48}, "neighbours": {"Fe": "6 Ni (2 at 2.42 and 4 at 2.50 Å), 2 Fe at 2.51 Å and 4 Cu at 2.56 Å [cuboctahedron]", "Ni1": "6 Ni (4 at 2.48 and 2 at 2.51 Å), 2 Cu at 2.49 Å and 4 Fe at 2.50 Å [cuboctahedron]", "Ni2": "1 Fe at 2.42 Å, 4 Ni (2 at 2.48 and 2 at 2.51 Å) and 7 Cu at 2.49 to 2.59 Å [cuboctahedron]", "Cu1": "9 Cu (3 at 2.48, 4 at 2.51 and 2 at 2.53 Å) and 3 Ni (2 at 2.52 and 1 at 2.59 Å) [cuboctahedron]", "Cu2": "5 Cu (1 at 2.48 and 4 at 2.51 Å), 5 Ni (3 at 2.49 and 2 at 2.51 Å) and 2 Fe at 2.56 Å [cuboctahedron]"}, "lowest_mixture_of_other_formulas": [{"formula": "FeNi3", "space_group": "Pm-3m", "share_of_atoms": 0.5, "formation_energy_eV_per_atom": -0.13, "structure_is_from": "the Materials Project"}, {"formula": "Cu", "share_of_atoms": 0.5}], "energy_above_that_mixture_meV_per_atom": 91}, "structure": {"cell": {"a": 16.477, "b": 2.511, "c": 4.33, "beta": 95.71}, "sites": [["Fe", "2a", 0, 0, 0], ["Ni", "2d", 0, 0.5, 0.5], ["Ni", "4i", 0.1215, 0, 0.3632], ["Cu", "4i", 0.2523, 0, 0.7473], ["Cu", "4i", 0.3732, 0, 0.1374]], "relaxed_in": "r²SCAN", "before_relaxation": {"source": "a calculated one from the Alexandria database", "space_group": "C2/m", "cell": {"a": 16.67, "b": 2.526, "c": 4.392, "beta": 96.01}, "sites": [["Fe", "2a", 0, 0, 0], ["Ni", "2d", 0, 0.5, 0.5], ["Ni", "4i", 0.1215, 0, 0.3632], ["Cu", "4i", 0.2523, 0, 0.7475], ["Cu", "4i", 0.374, 0, 0.1366]]}}, "notes_on_the_results": {"notes": ["The magnetic order is undecided, since the lowest states are too close to rank with confidence."]}, "run_times": {"relaxation_and_ground_state": ["The learned potential PET-OMat, first guess at the structure, which DFT may not use (8 atoms): 8 s on 4 vCPUs (AMD EPYC).", "r²SCAN single point, 2 runs (8 atoms): 13 s (96 k-points, spin-polarised) and 18 s (512 k-points, light settings) on 4 vCPUs (AMD EPYC).", "r²SCAN single point, 16 runs (spin-polarised): from 10 s (8 atoms, 512 k-points, light settings) to 1.9 min (32 atoms, 196 k-points, light settings) on 16 vCPUs (AMD EPYC), summing to 9.6 min.", "r²SCAN relaxation, 4 runs (spin-polarised): from 25 s (8 atoms, 450 k-points, 5 steps) to 75 s (16 atoms, 560 k-points, 4 steps) on 16 vCPUs (AMD EPYC), summing to 3.4 min.", "r²SCAN single point (8 atoms, 512 k-points, spin-polarised, light settings): 35 s on 16 vCPUs (AMD EPYC).", "r²SCAN single point (16 atoms, 504 k-points, spin-polarised): 7.3 min on 32 vCPUs (Intel Xeon).", "r²SCAN relaxation (16 atoms, 504 k-points, spin-polarised, 6 steps): 42 min on 32 vCPUs (AMD EPYC).", "r²SCAN single point with band energies, 2 runs (16 atoms, 560 k-points, spin-polarised): 65 s (bands at 169 k-points) and 67 s (bands at 170 k-points) on 16 vCPUs (AMD EPYC).", "Together these used 31 vCPU-hours."]}}